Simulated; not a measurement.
{"formula": "KNa2P3O9", "space_group": "P-1", "property": "point defect", "of": {"defect": "K vacancy"}, "method": {"name": "r²SCAN supercell at one k-point, searched from several starting structures in PBEsol, corrected for its size, and set against HSE06's band edges", "program": "VASP 6.6.1, with our DFT code for the band edges and the permittivity, and pydefect 0.10.1 for the correction", "known_error": "This sort of defect wasn't checked systematically, but donors' levels deeper than 0.1 eV were 0.4 eV from measured ones on average, and anion vacancies' 0.6 eV, and localised holes were up to 0.8 eV too deep; formation energies were 0.5 eV off for Schottky and Frenkel pairs, nearly all in halides, and a like calculation of neutral oxygen vacancies was 0.8 eV off."}, "notes": ["Charges from +1 to −1 were calculated, in a supercell of 90 atoms whose images lie 10.8 Å apart. There, at one mean-value k-point, away from Γ, VASP relaxed eight defect structures with PBEsol, and then, with r²SCAN, the best at each charge that the defect held. A relaxation stops, often at its first step in the second functional, once it is predicted to gain under 4 meV more in the first or 8 meV in the second, and that gain is counted. One that runs out of steps may have up to 50 meV left. The size correction (after Kumagai and Oba) uses a static permittivity of 5.4 to 6.7 by axis.", "The remaining notes are on the crystal's structure and ground state.", "The gap in r²SCAN is typically 20 to 30% too narrow, by our tests."], "caution": "Some of these results are doubtful; see the notes after them.", "values": {"host_band_gap_eV": 7.16, "stable_charges": [0, -1], "further_charges_may_be_stable": true, "transition_levels": [{"charges": "0/-1", "above_valence_band_eV": 1.93, "below_conduction_band_eV": 5.23, "kind": "hole localised at the defect"}], "formation_energy_with_fermi_level_at_valence_band_top_eV": {"0": 1.08, "-1": 3.0}, "formation_energy_with_fermi_level_in_mid_gap_eV": -0.58, "growth_for_these_energies": {"favours_the_defect": "most", "chemical_potentials_from_elements_at_0_K_eV": {"K": -4.23}, "in_equilibrium_with": ["O₂ gas at 1000 K and 1 bar", "solid NaPO₃ from the Materials Project", "solid KNaP₂O₆ (structure by analogy)", "solid K₂P₄O₁₁ from our own calculations"]}, "opposite_growth": {"chemical_potentials_from_elements_at_0_K_eV": {"K": -2.35}, "in_equilibrium_with": ["elemental P", "solid NaPO₃ from the Materials Project", "solid KNaP₂O₆ (structure by analogy)", "solid K₂Na₃P₃O₁₀ from the Materials Project"], "adds_to_formation_energy_eV": 1.88}, "unpaired_electrons": {"0": 1, "-1": 0}, "capture_of_a_carrier": {"charge_before": 0, "captures": "electron", "zero_phonon_line_eV": 5.23, "relaxation_energy_eV": 1.61, "mean_phonon_energy_meV": 77, "huang_rhys_factor": 20.9, "classical_barrier_to_nonradiative_capture_eV": 2.04, "emission_peak_if_radiative_eV": 3.62, "emission_width_at_300_K_eV": 0.87}}, "structure": {"cell": {"a": 6.728, "b": 6.878, "c": 9.449, "alpha": 86.91, "beta": 70.04, "gamma": 75.55}, "sites": [["K", "2i", 0.1588, 0.4648, 0.1628], ["Na", "2i", 0.2274, 0.9273, 0.8294], ["Na", "2i", 0.2851, 0.2166, 0.4869], ["P", "2i", 0.237, 0.7448, 0.4763], ["P", "2i", 0.2931, 0.9547, 0.1942], ["P", "2i", 0.3746, 0.3877, 0.7811], ["O", "2i", 0.0623, 0.6496, 0.5671], ["O", "2i", 0.1492, 0.8723, 0.3503], ["O", "2i", 0.1576, 0.0042, 0.0963], ["O", "2i", 0.248, 0.2659, 0.7386], ["O", "2i", 0.2583, 0.5785, 0.8697], ["O", "2i", 0.3326, 0.867, 0.548], ["O", "2i", 0.3943, 0.1067, 0.2294], ["O", "2i", 0.4317, 0.5682, 0.3662], ["O", "2i", 0.479, 0.7483, 0.1264]], "relaxed_in": "r²SCAN", "starting_structure": "a measured one from the Crystallography Open Database"}, "ground_state": {"method": "r²SCAN", "program": "our DFT code", "energy_above_hull_meV_per_atom": 1, "magnetic_order": "none"}, "notes_on_the_results": {"notes": ["Aligned by the mean electrostatic potential, HSE06's valence-band top lies 0.84 eV below r²SCAN's, and its conduction-band bottom 0.29 eV above r²SCAN's, whose gap is 6.02 eV with the supercell's settings. Unless it is said below, a deep level stays put while those edges move, so its depth changes by that edge's shift.", "At the level (0/−1) the hole is localised on a pair of O that were 2.57 Å apart. Its energy is taken from the orbital that it empties, in the distorted cell with that orbital filled, since r²SCAN would spread it out, and moves with the valence-band top from r²SCAN to HSE06. It isn't known whether the defect can turn positive, since no starting structure put a second hole into the first one's distortion.", "At a charge of −1, its 7 nearest O (at first 2.67 to 3.17 Å away) move about 0.05 Å outwards. At a charge of 0 the defect has the localised hole. It is shared by two O, which close from 2.57 to 2.36 Å and hold 48% and 45% of its orbital.", "These energies put the crystal 1 meV per atom above its competing phases of other formulas, which is within the functional's error, so it is taken as level with them, which narrows the chemical potentials' range or fixes them.", "At a charge of 0 the defect can capture an electron from the conduction-band bottom, which frees 5.23 eV. The atoms then move, by 4.2 amu^½ Å in mass-weighted distance, and give 1.61 eV to phonons, so the emission peaks at 3.62 eV. Of that relaxation, 0.49 eV is the correction for the cell's size, mostly for the ions' polarisation beyond it. The motion and its forces are only those within the cell. By the forces that set off that motion, the phonons' mean energy is 77 meV, and so the Huang–Rhys factor is 21. That makes the band 0.83 eV wide at half its height in the cold, and 0.87 eV at 300 K. The two states' parabolas cross 2.0 eV up, which is the classical barrier to capture without light. Any error in HSE06's gap passes into these energies. Stiff modes rule the phonons' mean energy, so the Huang–Rhys factor is a lower bound. The electron is taken from its band's edge, though by this method it first traps itself in this crystal, by 1.74 eV, which would lower the zero-phonon line by as much. In our tests in GaN, this method's emission peaks were 0.15 to 0.9 eV too low.", "By this method a hole also traps itself in the perfect crystal, by 1.23 eV, so no more than the rest of its depth binds it to the defect.", "With the Fermi level at the valence-band top, the formation energy is 2.85 eV at a charge of +1. By these runs that charge is never stable, and in a larger cell the defect may not keep it.", "O₂ is taken as no richer than at 1000 K and 1 bar, and all else is at 0 K. With the Fermi level less than 4.16 eV below the conduction-band bottom its energy is below zero, so it would form until it had pushed the Fermi level back.", "HSE06 often makes so wide a gap too narrow, by a few tenths of an eV or, in the widest, by over 2 eV, so levels may lie further from one edge or both than is given, and one just inside the true gap may be missed. The edges' error also passes into the formation energies of charged states, and of those with a shallow or localised carrier."]}, "run_times": {"this_property": ["Our DFT code, r²SCAN single point (30 atoms, 24 k-points): 23 s on 4 vCPUs (AMD EPYC).", "Our DFT code, HSE06 single point with band energies (30 atoms, 18 k-points, bands at 3 k-points): 2.1 min on 16 vCPUs (AMD EPYC).", "Our DFT code, r²SCAN single point with band energies (30 atoms, 60 k-points, bands at 4 k-points): 13 s on 16 vCPUs (AMD EPYC).", "Our DFT code, r²SCAN DFPT Γ-point phonons, permittivity and Born charges with their ground state (30 atoms, 24 k-points, further k-points of its own for the field's response): 87 s on 16 vCPUs (AMD EPYC).", "pydefect, finite-size charge corrections, 18 runs: 2 to 5 s each on 4 vCPUs, summing to 42 s.", "Its runs, timed or not, include those on the perfect crystal, and any on an element, but not those behind its hull of competing phases."]}}